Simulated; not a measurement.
{"formula": "YSc2MgRh4", "space_group": "R-3m", "property": "relaxed structure and formation energy", "method": {"name": "r²SCAN", "program": "dft", "known_error": "On alloys and other crystals with few anions or none in our tests, it missed measured formation enthalpies by 0.05 eV per atom and volumes by 1.5% on average. Its competing phases and elements may have used any of our builds. Put on one zero, their energies agreed within 0.13 meV per atom in nine of ten, but about one magnetic run in fifty ended in another state."}, "notes": ["A learned potential took the relaxation's first steps, and DFT finished it. No distortion of lower symmetry was looked for, except any that an order of spins or orbitals brings, so the crystal may be unstable against one.", "The hull is built from a list of measured and predicted phases of these elements, in the same method. Most of those were relaxed by a learned potential and then loosely by DFT, which in a few left the potential's cell as it was.", "In our tests the cohesive energies of 22 transition metals missed by 0.4 eV per atom on average, and a compound carries its elements' errors in proportion.", "The states at the Fermi level are averaged over about 0.1 eV.", "A label such as Rh1 counts that element's sites, in the structure's order.", "Our list of phases has no other structure of this formula, so none was compared."], "structure": {"cell": {"a": 4.569, "c": 22.461}, "sites": [["Y", "3a", 0, 0, 0], ["Sc", "6c", 0, 0, 0.2434], ["Mg", "3b", 0, 0, 0.5], ["Rh", "6c", 0, 0, 0.126], ["Rh", "6c", 0, 0, 0.3779]], "relaxed_in": "r²SCAN", "before_relaxation": {"source": "a calculated one from the Alexandria database", "space_group": "R-3m", "cell": {"a": 4.592, "c": 22.694}, "sites": [["Y", "3a", 0, 0, 0], ["Sc", "6c", 0, 0, 0.2438], ["Mg", "3b", 0, 0, 0.5], ["Rh", "6c", 0, 0, 0.1262], ["Rh", "6c", 0, 0, 0.3781]]}}, "values": {"formation_energy_eV_per_atom": -0.896, "energy_above_hull_meV_per_atom": 27, "cohesive_energy_eV_per_atom": 5.35, "band_gap_eV": 0.0, "states_at_fermi_level_per_eV_per_atom": 0.3, "unenhanced_sommerfeld_coefficient_mJ_per_K2_per_mol_of_atoms": 0.7, "density_g_per_cm3": 7.54, "volume_Å3_per_atom": 16.92, "magnetic_order": "none", "dimensions_of_bonding": 3, "is_polar": false, "nearest_neighbours_Å": {"Sc–Rh": 2.64, "Mg–Rh": 2.74, "Y–Rh": 2.82}, "neighbours": {"Y": "8 Rh (6 at 2.82 and 2 at 2.83 Å) and 6 Sc at 3.32 Å", "Sc": "8 Rh at 2.64 to 3.02 Å, 3 Mg at 3.15 Å and 3 Y at 3.32 Å", "Mg": "8 Rh (2 at 2.74 and 6 at 2.79 Å) and 6 Sc at 3.15 Å", "Rh1": "4 Sc (1 at 2.64 and 3 at 2.76 Å), 3 Mg at 2.79 Å, 1 Y at 2.83 Å and 6 Rh at 3.21 Å", "Rh2": "1 Mg at 2.74 Å, 3 Y at 2.82 Å, 4 Sc (3 at 2.83 and 1 at 3.02 Å) and 6 Rh (3 at 3.21 and 3 at 3.31 Å)"}, "lowest_mixture_of_other_formulas": [{"formula": "Sc2MgRh3", "space_group": "P-3m1", "share_of_atoms": 0.75, "formation_energy_eV_per_atom": -0.94, "structure_is_by_analogy": true}, {"formula": "YRh", "space_group": "Pm-3m", "share_of_atoms": 0.25, "formation_energy_eV_per_atom": -0.874, "structure_is_from": "the Materials Project"}], "energy_above_that_mixture_meV_per_atom": 27}, "notes_on_the_results": {"notes": ["The formation energy is relative to hcp Y (ferromagnetic in r²SCAN, unlike the real metal; the moments lower that metal by about 40 meV per Y atom), hcp Sc (ferromagnetic in r²SCAN, unlike the real metal; the moments lower that metal by about 40 meV per Sc atom), hcp Mg and fcc Rh.", "No lower state came from starting with parallel spins."]}, "run_times": {"relaxation_and_ground_state": ["The learned potential PET-MAD, first guess at the structure, which DFT may not use (8 atoms): 14 s on 4 vCPUs (AMD EPYC).", "r²SCAN single point, 5 runs (8 atoms): from 6 s (256 k-points, light settings) to 16 s (864 k-points) on 4 vCPUs (AMD EPYC), summing to 51 s.", "r²SCAN relaxation (8 atoms, 256 k-points, 5 steps): 15 s on 4 vCPUs (AMD EPYC).", "r²SCAN single point with band energies (8 atoms, 392 k-points, bands at 180 k-points): 9 s on 16 vCPUs (AMD EPYC).", "Together these used 7.7 vCPU-minutes."]}}